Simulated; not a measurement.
{"formula": "ZnIn2SnP4", "space_group": "I-42m", "property": "point defect", "of": {"defect": "In on Zn's site"}, "method": {"name": "r²SCAN supercell at one k-point, searched from several starting structures in PBEsol, corrected for its size, and set against HSE06's band edges", "program": "VASP 6.6.1, with our DFT code for the band edges and the permittivity, and pydefect 0.10.1 for the correction", "known_error": "This sort of defect wasn't checked systematically, but donors' levels deeper than 0.1 eV were 0.4 eV from measured ones on average, and anion vacancies' 0.6 eV; formation energies were 0.5 eV off for Schottky and Frenkel pairs, nearly all in halides, and a like calculation of neutral oxygen vacancies was 0.8 eV off."}, "notes": ["Charges from +1 to −1 were calculated, in a supercell of 48 atoms whose images lie 10.8 Å apart. There, at one mean-value k-point, away from Γ, VASP relaxed nine defect structures with PBEsol, and then, with r²SCAN, the best at each charge that the defect held. A relaxation stops, often at its first step in the second functional, once it is predicted to gain under 4 meV more in the first or 8 meV in the second, and that gain is counted. One that runs out of steps may have up to 50 meV left. The size correction (after Kumagai and Oba) uses a static permittivity of 12.8.", "Only the nearest neighbours are listed, so longer bonds may be left out."], "caution": "Some of these results are doubtful; see the notes after them.", "values": {"host_band_gap_eV": 1.46, "stable_charges": [1, 0], "transition_levels": [{"charges": "+1/0", "above_valence_band_eV": 1.45, "below_conduction_band_eV": 0.01, "kind": "shallow donor"}], "formation_energy_with_fermi_level_at_valence_band_top_eV": {"+1": -0.77, "0": 0.68}, "formation_energy_with_fermi_level_in_mid_gap_eV": -0.04, "growth_for_these_energies": {"favours_the_defect": "most", "chemical_potentials_from_elements_at_0_K_eV": {"In": -0.65, "Zn": -0.89}, "in_equilibrium_with": ["the phases into which the crystal would decompose, in its place", "solid InP from the Materials Project", "solid ZnSnP₂ from the Materials Project", "solid SnP from our own calculations"]}, "opposite_growth": {"chemical_potentials_from_elements_at_0_K_eV": {"In": -0.36, "Zn": -0.2}, "in_equilibrium_with": ["the phases into which the crystal would decompose, in its place", "solid InP from the Materials Project", "solid ZnP₂ from the Materials Project", "solid Zn₃P₂ from the Materials Project"], "adds_to_formation_energy_eV": 0.4}}, "structure": {"cell": {"a": 5.775, "c": 11.587}, "sites": [["Zn", "2a", 0, 0, 0], ["In", "4d", 0, 0.5, 0.25], ["Sn", "2b", 0, 0, 0.5], ["P", "8i", 0.2401, 0.2401, 0.1189]], "relaxed_in": "r²SCAN", "starting_structure": "a calculated one, made by putting other elements into a structure from the Materials Project or the Crystallography Open Database and relaxing it with the learned potential PET-OMat"}, "ground_state": {"method": "r²SCAN", "program": "our DFT code", "energy_above_hull_meV_per_atom": 8, "magnetic_order": "none"}, "notes_on_the_results": {"notes": ["Aligned by the mean electrostatic potential, HSE06's valence-band top lies 0.26 eV below r²SCAN's, and its conduction-band bottom 0.12 eV above r²SCAN's, whose gap is 1.08 eV with the supercell's settings. These values leave out spin–orbit coupling, which narrows the ground state's gap by 0.03 eV. Unless it is said below, a deep level stays put while those edges move, so its depth changes by that edge's shift.", "The level (+1/0) is shallow: no deeper state of its electron was found by a search that began in PBEsol, and a hydrogen-like model with a calculated band mass of 0.11 free-electron masses binds it by under 0.01 eV.", "At a charge of +1, it has 4 P at 2.54 Å, where Zn had 4 P at 2.40 Å.", "These energies put the crystal 8 meV per atom above its competing phases of other formulas, which is within the functional's error, so it is taken as level with them, which narrows the chemical potentials' range or fixes them.", "At a charge of −1 the extra electrons spread widely from each of the search's usual starting structures that settled in PBEsol, whose conduction band lies too low. So three distorted starting structures were relaxed again at a k-point where that band lies 0.31 eV higher. None gave a settled structure with those electrons localised in the gap. A DX centre isn't ruled out.", "With the Fermi level less than 0.77 eV above the valence-band top its energy is below zero, so it would form until it had pushed the Fermi level back.", "The remaining notes are on the crystal's structure and ground state.", "At its size, the gap in r²SCAN is typically 20 to 40% too narrow, by our tests, and can be under half the real one."]}, "run_times": {"this_property": ["Our DFT code, r²SCAN single point (8 atoms, 75 k-points): 7 s on 4 vCPUs (AMD EPYC).", "Our DFT code, HSE06 single point with band energies (8 atoms, 75 k-points, bands at 3 k-points): 55 s on 16 vCPUs (AMD EPYC).", "Our DFT code, r²SCAN single point with band energies (8 atoms, 5×5×5 k-mesh, bands at 4 k-points): 8 s on 4 vCPUs (AMD EPYC).", "Our DFT code, r²SCAN DFPT Γ-point phonons, permittivity and Born charges with their ground state (8 atoms, 147 k-points, 8×8×8 k-mesh for the density and further k-points of its own for the field's response): 92 s on 16 vCPUs (AMD EPYC).", "pydefect, finite-size charge corrections, 8 runs: 2 to 3 s each on 4 vCPUs (AMD EPYC), summing to 23 s.", "Its runs, timed or not, include those on the perfect crystal, and any on an element, but not those behind its hull of competing phases."]}}